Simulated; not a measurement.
{"formula": "La5Sb2", "space_group": "C2/c", "property": "magnetic ground state among collinear orders", "method": {"name": "r²SCAN+rVV10", "program": "dft", "known_error": "On metals with no moment on V to Ni or in an f shell in our tests, it told rightly whether a magnet has a net moment or is an antiferromagnet in 4 of 7, gave moments to 7 of 18 that have no magnetic order, and made weak magnets' moments several times too large. Its competing phases and elements may have used any of our builds. Put on one zero, their energies agreed within 0.13 meV per atom in nine of ten, but about one magnetic run in fifty ended in another state."}, "notes": ["The moments are spins alone, and a site's is that within a sphere whose radius is about 0.4 of its atom's shortest bond.", "A label such as La1 counts that element's sites, in the structure's order.", "The values with spin–orbit coupling rest on a further run, with no atom moved and the spins started along c. All the others leave it out.", "r²SCAN+rVV10 can give a metal moments that are too large, or that the real one lacks, and can choose the wrong order."], "caution": "Some of these results are doubtful; see the notes after them.", "structure": {"cell": {"a": 17.149, "b": 6.521, "c": 8.681, "beta": 96.09}, "sites": [["La", "4e", 0, 0.158, 0.25], ["La", "8f", 0.0898, 0.3605, 0.9324], ["La", "8f", 0.2323, 0.0721, 0.3275], ["Sb", "8f", 0.1039, 0.1666, 0.5828]], "relaxed_in": "r²SCAN+rVV10", "starting_structure": "a calculated one from the Alexandria database"}, "values": {"magnetic_order": "antiferromagnetic", "kind_of_order_is_decided_in_this_method": false, "net_moment_μB_per_formula_unit": 0.0, "site_moments_μB": {"La1": [0.23, -0.23], "La2": [0.24, -0.24]}, "with_spin_orbit": {"sizes_of_spin_moments_μB": {"La": {"from": 0.01, "to": 0.23}}}, "without_it_on_the_same_k_points": {"sizes_of_spin_moments_μB": {"La": {"from": 0.01, "to": 0.23}}}, "list_of_orders": [{"order": "parallel spins", "energy_meV_per_magnetic_atom": 0}, {"order": "the ground state's order (spins opposed in none of the La1–La1 pairs at 4.81 Å and all of the La2–La2 pairs at 5.63 Å)", "energy_meV_per_magnetic_atom": 3.6}, {"order": "parallel spins with other moments on La", "energy_meV_per_magnetic_atom": 5.6}]}, "ground_state": {"method": "r²SCAN+rVV10", "program": "dft", "energy_above_hull_meV_per_atom": 88}, "notes_on_the_results": {"notes": ["By their coarse meshes of k-points, the list's energies can be several meV off.", "The magnetic order is undecided, since the lowest states are too close to rank with confidence. One of them has a net moment of 2.7 μB per formula unit, and the values are for another. Spins are parallel out to 4.80 Å, and opposed in all of the La2–La2 pairs at 5.68 Å and in none at 5.81 Å. The spins form (100) layers 1.5 to 5.5 Å apart, three up and three down.", "This is the lowest state found from 77 collinear starts. The list's distances and energies, per magnetic atom, are from rougher runs with fewer k-points, on the structure relaxed from parallel spins. With the two compared states relaxed and with the full k-points, this state lies 0.7 meV per magnetic atom below parallel spins. The list leaves out further states, from +5.7 up. The atoms that count as magnetic here are 3/5 of the La."]}}